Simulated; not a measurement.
{"formula": "Zn4B6O13", "space_group": "I-43m", "property": "electric field gradients and quadrupole couplings", "method": {"name": "r²SCAN", "program": "dft", "known_error": "In our tests on 74 crystals, 83 quadrupole couplings of various elements lay typically 10% from the measured ones, and within 25% four times in five, though small ones can be far off."}, "notes": ["The gradients are for atoms at rest. Vzz is the tensor's principal value of largest size. A coupling is the size of eQVzz/h, for the isotope's tabulated quadrupole moment Q (Stone, IAEA, INDC(NDS)-0833, 2021). A site's number counts its element's sites in the structure's order.", "The remaining notes are on the crystal's structure and ground state.", "The gap in r²SCAN is typically 20 to 30% too narrow, by our tests."], "values": {"sites": {"Zn": {"Vzz_1e21_V_per_m2": -4.43, "asymmetry": 0.0, "isotope": "67Zn", "quadrupole_coupling_size_MHz": 13.1, "highest_NQR_line_MHz": 3.92}, "B": {"Vzz_1e21_V_per_m2": -0.148, "asymmetry": 0.0, "Vzz_axis": "along ⟨100⟩", "isotope": "11B", "quadrupole_coupling_size_MHz": 0.146, "highest_NQR_line_MHz": 0.073}, "O1": {"Vzz_1e21_V_per_m2": 0.0}, "O2": {"Vzz_1e21_V_per_m2": -9.63, "asymmetry": 0.72, "isotope": "17O", "quadrupole_coupling_size_MHz": 5.96, "highest_NQR_line_MHz": 1.65}}}, "structure": {"cell": {"a": 7.463}, "sites": [["Zn", "8c", 0.1527, 0.1527, 0.1527], ["B", "12d", 0.25, 0.5, 0], ["O", "2a", 0, 0, 0], ["O", "24g", 0.14, 0.14, 0.4151]], "relaxed_in": "r²SCAN", "starting_structure": "a measured one from the Crystallography Open Database"}, "ground_state": {"method": "r²SCAN", "program": "dft", "energy_above_hull_meV_per_atom": 0, "magnetic_order": "none"}, "notes_on_the_results": {"notes": ["By Löwdin's projections, B's p orbital along the axis of Vzz holds 0.59 electrons, and the two across it 0.59 each on average. These counts move charge from anions to cations, so they compare only between sites with like neighbours, and to about 0.03 electron. So small an imbalance says little about the gradient."]}, "run_times": {"this_property": ["r²SCAN single point with electric field gradients (23 atoms, 6×6×6 k-mesh): 15 s on 4 vCPUs (AMD EPYC).", "r²SCAN single point (23 atoms, 6×6×6 k-mesh): 9 s on 4 vCPUs (AMD EPYC).", "Together these used 96 vCPU-seconds."]}}